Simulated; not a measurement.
{"formula": "ScPdGe", "space_group": "P-62m", "property": "surface energy and work function", "of": {"face": "(0 0 0 1)", "terminations": ["Pd3Ge2, with Sc3Ge at 1.97 Å beneath it as cut", "Sc3Ge, with Pd3Ge2 at 1.97 Å beneath it as cut"]}, "method": {"name": "r²SCAN on a slab", "program": "dft", "known_error": "In our r²SCAN tests, work functions were 0.2 eV too low on average and up to 0.7 (37 faces of 16 crystals), and five elements' mean surface energies within 21% of measurement; compounds' are untested."}, "notes": ["The surface stress is rough: in our test on one face of a metal, it went from 0.8 to 1.9 N/m with the mesh and the thickness.", "The cut breaks 23.1 Sc–Pd (2.96 to 3.16 Å), 15.4 Sc–Ge (2.81 Å) and 7.7 Pd–Ge (2.58 Å) bonds per nm², for the two new faces together.", "The slab's two sides differ, so its energy and stress are their means, and any pair of numbers is in the order of the terminations.", "The slab is bare and stoichiometric. A learned potential (PET-OMat) chose its cut and starting positions, from which r²SCAN relaxed it, with its middle held. A reconstruction may have been missed, and no other thickness was tried."], "caution": "The crystal's structure or ground state is in some doubt; see the notes after the results.", "values": {"mean_surface_energy_J_per_m2": 1.88, "work_function_eV": [4.98, 3.82], "mean_tensile_surface_stress_averaged_over_directions_N_per_m": 0.9, "outer_atoms_move_out_from_slab_middle_A": [{"Pd": -0.18, "Ge": 0.14}, {"Sc": -0.21, "Ge": 0.31}]}, "structure": {"cell": {"a": 6.71, "c": 3.945}, "sites": [["Sc", "3f", 0.4231, 0, 0], ["Pd", "3g", 0.7515, 0, 0.5], ["Ge", "1a", 0, 0, 0], ["Ge", "2d", "1/3", "2/3", 0.5]], "relaxed_in": "r²SCAN", "starting_structure": "a calculated one from the Materials Project", "slab": {"atoms": 27, "thickness_A": 11.8, "surface_cell": {"a": 6.71, "b": 6.71, "gamma": 120.0}}}, "ground_state": {"method": "r²SCAN", "program": "dft", "energy_above_hull_meV_per_atom": 0, "magnetic_order": "none"}, "notes_on_the_results": {"notes": ["The remaining notes are on the crystal's structure and ground state.", "Learned potentials relaxed some other structures of this formula and put them higher, and DFT didn't calculate them, so one may still be lower."]}, "run_times": {"this_property": ["The learned potential PET-OMat, first guess at the structure, which DFT may not use (9 atoms): 8 s on 4 vCPUs (Intel Xeon).", "The learned potential PET-OMat, screening and relaxations of candidate slabs, 3 runs (at most 112 atoms): from 27 s (1 face) to 3.6 min (11 faces) on 16 vCPUs, summing to 5.1 min.", "r²SCAN relaxation in a fixed cell, 4 runs (cell with vacuum): from 32 s (27 atoms, 60 k-points, 4 steps) to 3.3 min (54 atoms, 30 k-points, 5 steps) on 16 vCPUs, summing to 5.5 min.", "r²SCAN single point, 5 runs: from 49 s (18 atoms, 756 k-points) to 2.2 min (45 atoms, 49 k-points, cell with vacuum) on 16 vCPUs, summing to 7.0 min.", "r²SCAN single point, 3 runs (9 atoms): from 46 s (1,377 k-points) to 3.0 min (1,512 k-points) on 4 vCPUs (Intel Xeon), summing to 5.7 min.", "Together these used 5.1 vCPU-hours.", "These runs were for 4 cuts of its faces together."]}}